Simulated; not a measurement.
{"formula": "AgGeF6", "space_group": "P-1", "property": "altermagnetism and spin splitting", "method": {"name": "r²SCAN", "program": "dft", "known_error": "Its classing of a given order agreed with a second analysis for all 137 antiferromagnets in our tests, so it is as sure as the calculated order and structure."}, "notes": ["The remaining notes are on the crystal's structure and ground state.", "r²SCAN can choose the wrong magnetic order, or give one to a crystal that really has none."], "caution": "The crystal's structure or ground state is in some doubt; see the notes after the results.", "structure": {"cell": {"a": 4.942, "b": 5.149, "c": 5.339, "alpha": 65.15, "beta": 89.24, "gamma": 60.14}, "sites": [["Ag", "1a", 0, 0, 0], ["Ge", "1f", 0.5, 0, 0.5], ["F", "2i", 0.1286, 0.1491, 0.2681], ["F", "2i", 0.2654, 0.1597, 0.7273], ["F", "2i", 0.4513, 0.398, 0.2927]], "relaxed_in": "r²SCAN", "starting_structure": "a calculated one, made by putting other elements into a structure from the Materials Project or the Crystallography Open Database and relaxing it with the learned potential PET-OMat"}, "values": {"is_altermagnet": false, "largest_spin_moment_within_a_sphere_μB": 0.62}, "ground_state": {"method": "r²SCAN", "program": "dft", "energy_above_hull_meV_per_atom": 0, "magnetic_order": "antiferromagnetic"}, "notes_on_the_results": {"notes": ["In the calculated order, spins are parallel out to 4.94 Å, and opposed in all of the Ag–Ag pairs at 5.06 Å and in all at 5.15 Å. The real crystal's pattern can be another.", "It isn't an altermagnet, since a translation takes one spin's atoms to the other's, which makes the two spins' bands the same at every k-point. None of the orders that were searched is one.", "The remaining notes are on the crystal's structure and ground state.", "Without a U, the gap in r²SCAN of a compound with moments on an open d shell can be several times too narrow."]}}